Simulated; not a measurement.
{"formula": "LaRhBi2", "space_group": "I4/mmm", "property": "band gap", "method": {"name": "HSE06, without phonons or spin–orbit coupling", "program": "dft", "known_error": "In our tests HSE06 closed several narrow gaps, of up to 0.3 eV, and an optical one of 0.75 eV. A zero can also be false where the real crystal has a lower symmetry."}, "notes": ["The run keeps the crystal's symmetry, so it could miss a gap that needs orbitals or charges to order.", "An atomic sphere holds only a third to three quarters of a 4d or 5d ion's spin.", "The remaining notes are on the crystal's structure and ground state.", "The magnetic orders were compared without spin–orbit coupling, which is strong on Rh, and can change which is lowest."], "caution": "The crystal's structure or ground state is in some doubt; see the notes after the results.", "values": {"band_gap_eV": 0.0, "sizes_of_the_largest_moments_within_atomic_spheres_μB": {"Rh": 0.62}}, "structure": {"cell": {"a": 4.618, "c": 19.899}, "sites": [["La", "4e", 0, 0, 0.1307], ["Rh", "4d", 0, 0.5, 0.25], ["Bi", "4c", 0, 0.5, 0], ["Bi", "4e", 0, 0, 0.3245]], "relaxed_in": "r²SCAN+rVV10", "starting_structure": "a calculated one from the Alexandria database"}, "ground_state": {"method": "r²SCAN+rVV10", "program": "dft", "energy_above_hull_meV_per_atom": 31, "band_gap_eV": 0.0, "band_gap_with_spin_orbit_eV": 0.0, "magnetic_order": "ferromagnetic", "kind_of_order_is_decided_in_this_method": false}, "notes_on_the_results": {"notes": ["Neither spin has a gap at the Fermi level in HSE06.", "The remaining notes are on the crystal's structure and ground state.", "Another structure of this formula, one from Alexandria in space group P4/nmm, lies 11 meV per atom below the crystal.", "The magnetic order is undecided, since the lowest states are too close to rank with confidence. DFT often gives a metal weak moments that the real one lacks, so this one's may not be real."]}, "run_times": {"this_property": ["HSE06 single point with band energies (8 atoms, 64 k-points, bands at 12 k-points, spin-polarised): 51 s on 16 vCPUs (AMD EPYC).", "HSE06 single point (8 atoms, 64 k-points, spin-polarised): 32 s on 16 vCPUs (AMD EPYC).", "Together these used 22 vCPU-minutes."]}}